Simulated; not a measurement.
{"formula": "C18H30N8NiO10", "space_group": "P-1", "property": "orbital make-up of the electronic states", "method": {"name": "r²SCAN+rVV10, with Löwdin's projections of the states", "program": "our DFT code", "known_error": "In our tests on 61 crystals, our DFT code and VASP agreed within 0.05 eV on a centre and 1 point on a share nine times in ten, but another choice of orbitals often changes a share by 10 to 60% of itself, and typically moves a centre by 0.1 eV, or by 0.3 for an early metal's d and 0.7 for a metal's p."}, "notes": ["Our DFT code projects the states on free atoms' orbitals, made orthogonal by Löwdin's method, and our own script averages over energy, so counts and shares are approximate.", "A shell's centre is the mean energy of the middle 80% of its filled states, over all its element's atoms, and its marks are the means around their 10% and 90% points. Its count includes its share of the bonds, so a formally empty shell has one too.", "Energies are from the valence-band top, and states are counted down to −12 eV. A shell may have gaps between its marks, so its centre is a mean and needn't be a level. Weight in a distant band can pull a mark far out, and the centre too.", "The shares of the highest filled and the lowest empty state are means over any states that are degenerate with them. Those within 0.3 eV can differ, since a flatter band nearby can outweigh that state.", "The rest of the states lies in shells that aren't named, such as most elements' outer s, or in no orbital, as between the atoms. Most metals' empty p shells aren't projected on, so their neighbours' counts and shares take in part of that weight.", "The remaining notes are on the crystal's structure and ground state.", "Without a U, the gap in r²SCAN+rVV10 of a compound with moments on an open d shell can be several times too narrow.", "r²SCAN+rVV10 can choose the wrong magnetic order, or give one to a crystal that really has none."], "caution": "Some of these results are doubtful; see the notes after them.", "structure": {"cell": {"a": 7.709, "b": 8.694, "c": 9.933, "alpha": 66.26, "beta": 70.63, "gamma": 82.04}, "sites": [["Ni", "1a", 0, 0, 0], ["C", "2i", 0.0676, 0.395, 0.1677], ["C", "2i", 0.1032, 0.5309, 0.7888], ["C", "2i", 0.1096, 0.3568, 0.8309], ["C", "2i", 0.2019, 0.6681, 0.0444], ["C", "2i", 0.2057, 0.9694, 0.3929], ["C", "2i", 0.2219, 0.4959, 0.0854], ["C", "2i", 0.2549, 0.3962, 0.4485], ["C", "2i", 0.2684, 0.6323, 0.7087], ["C", "2i", 0.4057, 0.9678, 0.3034], ["O", "2i", 0.1222, 0.2963, 0.524], ["O", "2i", 0.1303, 0.0123, 0.777], ["O", "2i", 0.2493, 0.0353, 0.02], ["O", "2i", 0.4514, 0.8802, 0.2204], ["O", "2i", 0.4823, 0.9472, 0.6872], ["N", "2i", 0.0379, 0.7408, 0.0851], ["N", "2i", 0.2369, 0.5619, 0.4042], ["N", "2i", 0.4283, 0.3308, 0.4093], ["N", "2i", 0.4261, 0.5653, 0.6676], ["H", "2i", 0.0774, 0.2609, 0.1947], ["H", "2i", 0.121, 0.1179, 0.6912], ["H", "2i", 0.108, 0.6113, 0.4321], ["H", "2i", 0.1225, 0.0073, 0.3145], ["H", "2i", 0.1617, 0.8422, 0.4735], ["H", "2i", 0.1781, 0.0527, 0.4552], ["H", "2i", 0.2398, 0.2955, 0.798], ["H", "2i", 0.2651, -0.0137, 0.7514], ["H", "2i", 0.2523, 0.7663, 0.6862], ["H", "2i", 0.2993, 0.957, 0.1016], ["H", "2i", 0.3178, 0.7524, 0.975], ["H", "2i", 0.3558, 0.4418, 0.0487], ["H", "2i", 0.3464, 0.6391, 0.3392], ["H", "2i", 0.3571, 0.0679, 0.9247], ["H", "2i", 0.441, 0.2096, 0.4136]], "relaxed_in": "r²SCAN+rVV10", "starting_structure": "a measured one from the Crystallography Open Database"}, "values": {"filled_shells": {"Ni 3d": {"electrons_per_atom": 8.2, "centre_eV": -1.25, "lower_mark_eV": -4.3, "upper_mark_eV": -0.2}, "C 2p": {"electrons_per_atom": 2.5, "centre_eV": -5.44, "lower_mark_eV": -9.4, "upper_mark_eV": -1.8}, "O 2p": {"electrons_per_atom": 4.9, "centre_eV": -3.97, "lower_mark_eV": -8.0, "upper_mark_eV": -1.3}, "N 2p": {"electrons_per_atom": 3.6, "centre_eV": -5.19, "lower_mark_eV": -10.0, "upper_mark_eV": -1.0}, "H 1s": {"electrons_per_atom": 0.6, "centre_eV": -6.58, "lower_mark_eV": -9.8, "upper_mark_eV": -3.3}}, "shares_within_0.3_eV_of_the_valence_band_top_percent": {"Ni 3d": 32, "N 2p": 32, "C 2p": 22, "O 2p": 10, "H 1s": 1, "the rest": 3}, "shares_within_0.3_eV_of_the_conduction_band_bottom_percent": {"C 2p": 61, "N 2p": 31, "O 2p": 3, "the rest": 4}, "shares_of_the_highest_filled_state_percent": {"Ni 3d": 41, "N 2p": 25, "O 2p": 15, "C 2p": 6, "H 1s": 3, "the rest": 10}, "shares_of_the_lowest_empty_state_percent": {"C 2p": 63, "N 2p": 28, "O 2p": 4, "H 1s": 1, "the rest": 4}, "other_spins_edge_below_the_valence_band_top_eV": 0.15, "other_spins_edge_above_the_conduction_band_bottom_eV": 0.0, "top_and_bottom_have_opposite_spins": true}, "ground_state": {"method": "r²SCAN+rVV10", "program": "our DFT code", "energy_above_hull_meV_per_atom": 154, "magnetic_order": "ferromagnetic", "kind_of_order_is_decided_in_this_method": false}, "notes_on_the_results": {"notes": ["What a shell has below the lowest energy that is counted, as in the 2s bands of N, O and F, is left out, so its count can be short. That limit may run through a band here, so the marks and centres of N 2p may depend on it.", "The remaining notes are on the crystal's structure and ground state.", "Its volume ends 6% smaller than in the measured structure from which it began. The calculation leaves out thermal and zero-point expansion.", "The magnetic order is undecided, since the lowest states are too close to rank with confidence. The spins lie 7.7 Å or more apart and hardly couple, so they would be paramagnetic at all but the lowest temperatures."]}, "run_times": {"this_property": ["Our DFT code, r²SCAN+rVV10 single point with density of states (67 atoms, 48 k-points, 392-point k-mesh for the density of states, spin-polarised): 9.5 min on 16 vCPUs (Intel Xeon)."]}}